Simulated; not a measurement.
{"formula": "Zr2Ni2Cu", "space_group": "Immm", "property": "orbital make-up of the electronic states", "method": {"name": "r²SCAN, with Löwdin's projections of the states", "program": "our DFT code", "known_error": "In our tests on 61 crystals, our DFT code and VASP agreed within 0.05 eV on a centre and 1 point on a share nine times in ten, but another choice of orbitals often changes a share by 10 to 60% of itself, and typically moves a centre by 0.1 eV, or by 0.3 for an early metal's d and 0.7 for a metal's p."}, "notes": ["Our DFT code projects the states on free atoms' orbitals, made orthogonal by Löwdin's method, and our own script averages over energy, so counts and shares are approximate.", "A shell's centre is the mean energy of the middle 80% of its filled states, over all its element's atoms, and its marks are the means around their 10% and 90% points. Its count includes its share of the bonds, so a formally empty shell has one too.", "Energies are from the Fermi level, and states are counted down to −12 eV, or −17 for Zr 4d. A shell may have gaps between its marks, so its centre is a mean and needn't be a level. Weight in a distant band can pull a mark far out, and the centre too.", "Densities of states are of both spins, and are converged to about 5%, except beside narrow peaks and in dips. Those at the Fermi level are averaged over about 0.1 eV, so beside a steep edge they take in its tail.", "The rest of the states lies in shells that aren't named, such as most elements' outer s, or in no orbital, as between the atoms. Most metals' empty p shells aren't projected on, so their neighbours' counts and shares take in part of that weight."], "structure": {"cell": {"a": 4.028, "b": 5.099, "c": 7.516}, "sites": [["Zr", "4i", 0, 0, 0.2975], ["Ni", "4g", 0, 0.268, 0], ["Cu", "2b", 0, 0.5, 0.5]], "relaxed_in": "r²SCAN", "starting_structure": "a calculated one from the Alexandria database"}, "values": {"filled_shells": {"Zr 4d": {"electrons_per_atom": 3.2, "centre_eV": -2.27, "lower_mark_eV": -4.5, "upper_mark_eV": -0.2}, "Ni 3d": {"electrons_per_atom": 8.8, "centre_eV": -2.41, "lower_mark_eV": -3.7, "upper_mark_eV": -1.3}, "Cu 3d": {"electrons_per_atom": 9.7, "centre_eV": -3.27, "lower_mark_eV": -4.1, "upper_mark_eV": -1.8}}, "states_at_the_fermi_level_per_eV_per_atom": 0.75, "mean_states_per_eV_per_atom_in_ranges_from_the_fermi_level": {"−1.5 to 0 eV": 0.79, "−0.3 to 0 eV": 0.88, "0 to 0.3 eV": 0.76, "0 to 1.5 eV": 0.86}, "shares_at_the_fermi_level_percent": {"Zr 4d": 60, "Ni 3d": 19, "Cu 3d": 3, "the rest": 18}, "states_at_the_fermi_level_per_eV_per_atom_of_its_element": {"Zr 4d": 1.12, "Ni 3d": 0.35, "Cu 3d": 0.12}}, "ground_state": {"method": "r²SCAN", "program": "our DFT code", "energy_above_hull_meV_per_atom": 40, "magnetic_order": "none"}, "notes_on_the_results": {"notes": ["Within 1.5 eV of the Fermi level the density of states, per eV and atom and averaged over about 0.1 eV, is highest (1.07) at +0.80 eV. Within 1.5 eV of the Fermi level it is lowest (0.60) at −0.45 eV."]}, "run_times": {"this_property": ["Our DFT code, r²SCAN single point with density of states (5 atoms, 11×11×11 k-mesh, 21×21×21 k-mesh for the density of states): 27 s on 16 vCPUs (AMD EPYC)."]}}